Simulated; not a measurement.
{"formula": "Y3Mg3IrCuAl", "space_group": "P-6", "property": "relaxed structure and formation energy", "method": {"name": "r²SCAN", "program": "dft", "known_error": "On alloys and other crystals with few anions or none in our tests, it missed measured formation enthalpies by 0.05 eV per atom and volumes by 1.5% on average. Its competing phases and elements may have used any of our builds. Put on one zero, their energies agreed within 0.13 meV per atom in nine of ten, but about one magnetic run in fifty ended in another state."}, "notes": ["A learned potential took the relaxation's first steps, and DFT finished it. No distortion of lower symmetry was looked for, except any that an order of spins or orbitals brings, so the crystal may be unstable against one.", "The values with spin–orbit coupling rest on a further run, with no atom moved. All the others leave it out.", "The hull is built from a list of measured and predicted phases of these elements, in the same method. Most of those were relaxed by a learned potential and then loosely by DFT, which in a few left the potential's cell as it was.", "In our tests the cohesive energies of 22 transition metals missed by 0.4 eV per atom on average, and a compound carries its elements' errors in proportion.", "The states at the Fermi level are averaged over about 0.1 eV.", "Our list of phases has no other structure of this formula, so none was compared."], "values": {"formation_energy_eV_per_atom": -0.435, "energy_above_hull_meV_per_atom": 15, "cohesive_energy_eV_per_atom": 4.0, "band_gap_eV": 0.0, "states_at_fermi_level_per_eV_per_atom": 0.8, "unenhanced_sommerfeld_coefficient_mJ_per_K2_per_mol_of_atoms": 1.89, "density_g_per_cm3": 5.21, "volume_Å3_per_atom": 22.03, "magnetic_order": "none", "formation_energy_with_spin_orbit_eV_per_atom": -0.432, "band_gap_with_spin_orbit_eV": 0.0, "states_at_fermi_level_with_spin_orbit_per_eV_per_atom": 0.74, "dimensions_of_bonding": 3, "is_polar": false, "nearest_neighbours_Å": {"Mg–Cu": 2.69, "Y–Ir": 2.87, "Mg–Al": 2.96}, "neighbours": {"Y": "2 Ir at 2.87 Å (83° apart), 2 Al at 3.17 Å, 1 Cu at 3.20 Å and 6 Mg (2 at 3.28, 2 at 3.31 and 2 at 3.44 Å)", "Mg": "2 Cu at 2.69 Å (91° apart), 1 Al at 2.96 Å, 1 Ir at 3.02 Å, 2 Mg at 3.27 Å and 6 Y (2 at 3.28, 2 at 3.31 and 2 at 3.44 Å)", "Ir": "6 Y at 2.87 Å and 3 Mg at 3.02 Å", "Cu": "6 Mg at 2.69 Å and 3 Y at 3.20 Å", "Al": "3 Mg at 2.96 Å and 6 Y at 3.17 Å"}, "shortest_distances_of_other_pairs_Å": {"Y–Y": 3.72, "Ir–Ir": 3.82, "Cu–Cu": 3.82, "Al–Al": 3.82}, "lowest_mixture_of_other_formulas": [{"formula": "Y5Mg13Cu5", "space_group": "Cmcm", "share_of_atoms": 0.377, "formation_energy_eV_per_atom": -0.157, "structure_is_from": "the Materials Project"}, {"formula": "Y6Ir5Al7", "space_group": "P6_3/mcm", "share_of_atoms": 0.286, "formation_energy_eV_per_atom": -0.984, "structure_is_by_analogy": true}, {"formula": "YMg2", "space_group": "P6_3/mmc", "share_of_atoms": 0.159, "formation_energy_eV_per_atom": -0.108, "structure_is_from": "the Materials Project"}, {"formula": "Y7Ir3", "space_group": "Pnma", "share_of_atoms": 0.106, "formation_energy_eV_per_atom": -0.713, "structure_is_by_analogy": true}, {"formula": "Y2MgCu2", "space_group": "P4/mbm", "share_of_atoms": 0.073, "formation_energy_eV_per_atom": -0.232, "structure_is_from": "the Materials Project"}], "energy_above_that_mixture_meV_per_atom": 15}, "structure": {"cell": {"a": 7.741, "c": 3.821}, "sites": [["Y", "3j", 0.3035, 0.064, 0], ["Mg", "3k", 0.0862, 0.6604, 0.5], ["Ir", "1b", 0, 0, 0.5], ["Cu", "1c", "1/3", "2/3", 0], ["Al", "1f", "2/3", "1/3", 0.5]], "relaxed_in": "r²SCAN", "before_relaxation": {"source": "a calculated one from the Open Quantum Materials Database", "space_group": "P-6", "cell": {"a": 7.636, "c": 3.927}, "sites": [["Y", "3j", 0.3088, 0.0677, 0], ["Mg", "3k", 0.0896, 0.6659, 0.5], ["Ir", "1b", 0, 0, 0.5], ["Cu", "1c", "1/3", "2/3", 0], ["Al", "1f", "2/3", "1/3", 0.5]]}}, "notes_on_the_results": {"notes": ["The formation energy is relative to hcp Y (ferromagnetic in r²SCAN, unlike the real metal; the moments lower that metal by about 40 meV per Y atom), hcp Mg, fcc Ir, fcc Cu and fcc Al.", "No lower state came from starting with parallel or opposed spins."]}, "run_times": {"relaxation_and_ground_state": ["The learned potential PET-MAD, first guess at the structure, which DFT may not use (9 atoms): 18 s on 4 vCPUs (AMD EPYC).", "r²SCAN single point, 8 runs (9 atoms): from 11 s (225 k-points, light settings) to 28 s (637 k-points) on 4 vCPUs (AMD EPYC), summing to 2.6 min.", "r²SCAN single point, 5 runs (spin-polarised, light settings): from 13 s (18 atoms, 5×5×5 k-mesh) to 60 s (18 atoms, 162 k-points) on 16 vCPUs (AMD EPYC), summing to 2.9 min.", "r²SCAN relaxation, 2 runs (9 atoms): 13 s (250 k-points, 5 steps) and 32 s (637 k-points, 6 steps) on 16 vCPUs (AMD EPYC).", "r²SCAN single point with band energies (9 atoms, 250 k-points, bands at 152 k-points): 14 s on 16 vCPUs (AMD EPYC).", "r²SCAN single point with density of states (9 atoms, 128 k-points, 1,024-point k-mesh for the density of states): 9 s on 16 vCPUs (AMD EPYC).", "r²SCAN+SOC single point with density of states (9 atoms, 128 k-points, 1,024-point k-mesh for the density of states): 16 s on 16 vCPUs (AMD EPYC).", "Together these used 80 vCPU-minutes."]}}